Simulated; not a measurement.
{"formula": "MgTi2VO6", "space_group": "R3", "property": "electric field gradients and quadrupole couplings", "method": {"name": "r²SCAN+U (U = 1.4 eV on Ti and 1 eV on V)", "program": "dft", "known_error": "In our tests on 74 crystals, none a known magnet or with a U, 83 quadrupole couplings lay typically 10% from the measured ones, but small ones can be far off, and in four salts with nearly degenerate d orbitals Fe's Mössbauer splittings were mostly 1.6 to 3 times too large."}, "notes": ["The gradients are for atoms at rest. Vzz is the tensor's principal value of largest size. A coupling is the size of eQVzz/h, for the isotope's tabulated quadrupole moment Q (Stone, IAEA, INDC(NDS)-0833, 2021). A site's number counts its element's sites in the structure's order.", "The gradients are those of the magnetic state, whose order, uneven filling of the orbitals or slight distortion can give a site a gradient or an asymmetry that the structure's symmetry forbids. Where it makes a site's atoms differ, the largest is given. An NQR line leaves out the hyperfine field of that order, which would split it.", "The remaining notes are on the crystal's structure and ground state.", "In our tests on oxides, the gap in r²SCAN with a U missed measured ones by 0.5 eV on average, and was about as often too wide as too narrow.", "r²SCAN+U can choose the wrong magnetic order, or give one to a crystal that really has none."], "structure": {"cell": {"a": 5.081, "c": 13.844}, "sites": [["Mg", "3a", 0, 0, 0], ["Ti", "3a", 0, 0, 0.2099], ["Ti", "3a", 0, 0, 0.712], ["V", "3a", 0, 0, 0.5062], ["O", "9b", 0.0368, 0.3459, 0.2734], ["O", "9b", 0.0428, 0.6947, 0.7727]], "relaxed_in": "r²SCAN+U (U = 1.4 eV on Ti and 1 eV on V)", "starting_structure": "a calculated one from the Alexandria database"}, "values": {"sites": {"Mg": {"Vzz_1e21_V_per_m2": 0.61, "asymmetry": 0.0, "isotope": "25Mg", "quadrupole_coupling_size_MHz": 2.92, "highest_NQR_line_MHz": 0.877}, "Ti1": {"Vzz_1e21_V_per_m2": 1.25, "asymmetry": 0.0, "isotope": "49Ti", "quadrupole_coupling_size_MHz": 7.45, "highest_NQR_line_MHz": 1.6}, "Ti2": {"Vzz_1e21_V_per_m2": 2.07, "asymmetry": 0.0, "isotope": "49Ti", "quadrupole_coupling_size_MHz": 12.4, "highest_NQR_line_MHz": 2.65}, "V": {"Vzz_1e21_V_per_m2": 1.16, "asymmetry": 0.0, "Vzz_axis": "along c", "isotope": "51V", "quadrupole_coupling_size_MHz": 1.46, "highest_NQR_line_MHz": 0.312}, "O1": {"Vzz_1e21_V_per_m2": -2.51, "asymmetry": 0.49, "isotope": "17O", "quadrupole_coupling_size_MHz": 1.55, "highest_NQR_line_MHz": 0.446}, "O2": {"Vzz_1e21_V_per_m2": -2.63, "asymmetry": 0.65, "isotope": "17O", "quadrupole_coupling_size_MHz": 1.63, "highest_NQR_line_MHz": 0.457}}}, "ground_state": {"method": "r²SCAN+U", "program": "dft", "energy_above_hull_meV_per_atom": 21, "magnetic_order": "antiferromagnetic"}, "notes_on_the_results": {"notes": ["By Löwdin's projections, V's d orbitals hold 3.50 electrons, and dxy + dx²−y² − (dxz + dyz)/2 − dz² is +0.01, with z along the axis of Vzz. These counts move charge from anions to cations, so they compare only between sites with like neighbours, and to about 0.03 electron. A positive imbalance makes Vzz more positive, but uneven p orbitals, which aren't counted, often outweigh it."]}, "run_times": {"this_property": ["r²SCAN+U single point with electric field gradients (20 atoms, 256 k-points, spin-polarised): 19 s on 16 vCPUs (AMD EPYC).", "r²SCAN+U single point (20 atoms, 256 k-points, spin-polarised): 26 s on 16 vCPUs (AMD EPYC).", "Together these used 12 vCPU-minutes."]}}